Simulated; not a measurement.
{"formula": "VMnSi", "space_group": "P-62m", "property": "a calculation that gave no result", "of": {"calculation": "magnetocrystalline anisotropy", "settings": {"functional": "r2SCAN", "self-consistent": false}}, "method": {"name": "magnetocrystalline anisotropy, for the crystal as relaxed in r²SCAN", "program": "dft"}, "notes": ["The remaining notes are on the crystal's structure and ground state.", "A non-collinear magnetic order, of which none was calculated, may be lower.", "r²SCAN can give a metal moments that are too large, or that the real one lacks, and can choose the wrong order."], "caution": "The crystal's structure or ground state is in some doubt; see the notes after the results.", "structure": {"cell": {"a": 6.351, "c": 3.284}, "sites": [["V", "3f", 0.4073, 0, 0], ["Mn", "3g", 0.7423, 0, 0.5], ["Si", "1a", 0, 0, 0], ["Si", "2d", "1/3", "2/3", 0.5]], "relaxed_in": "r²SCAN", "starting_structure": "a calculated one from the Alexandria database"}, "ground_state": {"method": "r²SCAN", "program": "dft", "energy_above_hull_meV_per_atom": 41, "magnetic_order": "antiferromagnetic"}, "notes_on_the_results": {"notes": ["The anisotropy is not settled, since the spins' response to spin–orbit coupling comes out unstable. An unstable response may be the method's fault, or the calculated collinear order may be no minimum.", "The remaining notes are on the crystal's structure and ground state.", "In its magnetic order, a distortion strains the crystal by up to 0.2% and shifts atoms by up to 0.02 Å, which is averaged out in the structure that is given."]}, "run_times": {"this_calculation": ["r²SCAN single point with force-theorem magnetic anisotropy, stopped by an error, 3 runs (18 atoms, 198 k-points, spin-polarised): 2.4 to 3.8 min each on 16 vCPUs, summing to 9.2 min."]}}